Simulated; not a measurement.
{"formula": "Sr3Hg2Sb4", "space_group": "C2/m", "property": "orbital make-up of the electronic states", "method": {"name": "r²SCAN+rVV10, with Löwdin's projections of the states", "program": "our DFT code", "known_error": "In our tests on 61 crystals, our DFT code and VASP agreed within 0.05 eV on a centre and 1 point on a share nine times in ten, but another choice of orbitals often changes a share by 10 to 60% of itself, and typically moves a centre by 0.1 eV, or by 0.3 for an early metal's d and 0.7 for a metal's p."}, "notes": ["Our DFT code projects the states on free atoms' orbitals, made orthogonal by Löwdin's method, and our own script averages over energy, so counts and shares are approximate.", "A shell's centre is the mean energy of the middle 80% of its filled states, over all its element's atoms, and its marks are the means around their 10% and 90% points. Its count includes its share of the bonds, so a formally empty shell has one too.", "Energies are from the Fermi level, and states are counted down to −17 eV. A shell may have gaps between its marks, so its centre is a mean and needn't be a level. Weight in a distant band can pull a mark far out, and the centre too.", "Densities of states are of both spins, and are converged to about 5%, except beside narrow peaks and in dips. Those at the Fermi level are averaged over about 0.1 eV, so beside a steep edge they take in its tail.", "The rest of the states lies in shells that aren't named, such as most elements' outer s, or in no orbital, as between the atoms. Most metals' empty p shells aren't projected on, so their neighbours' counts and shares take in part of that weight.", "The empty d shell of Sr is projected on for the shares, and not for the counts.", "The d shell of Sr is wide enough to take in part of the neighbours' states, so its weight at the Fermi level can be too high.", "These states are calculated without spin–orbit coupling, which would split Hg 5d and Sb 5p."], "values": {"filled_shells": {"Hg 5d": {"electrons_per_atom": 9.9, "centre_eV": -7.52, "lower_mark_eV": -8.1, "upper_mark_eV": -7.1}, "Sb 5s": {"electrons_per_atom": 1.8, "centre_eV": -9.17, "lower_mark_eV": -10.7, "upper_mark_eV": -5.5}, "Sb 5p": {"electrons_per_atom": 4.4, "centre_eV": -2.2, "lower_mark_eV": -5.1, "upper_mark_eV": -0.8}}, "states_at_the_fermi_level_per_eV_per_atom": 0.13, "mean_states_per_eV_per_atom_in_ranges_from_the_fermi_level": {"−1.5 to 0 eV": 0.49, "−0.3 to 0 eV": 0.19, "0 to 0.3 eV": 0.095, "0 to 1.5 eV": 0.26}, "shares_at_the_fermi_level_percent": {"Sb 5p": 61, "Sr 4d": 25, "Sb 5s": 4, "Hg 5d": 2, "the rest": 9}, "states_at_the_fermi_level_per_eV_per_atom_of_its_element": {"Sr 4d": 0.097, "Hg 5d": 0.011, "Sb 5s": 0.01, "Sb 5p": 0.18}}, "structure": {"cell": {"a": 17.213, "b": 4.791, "c": 7.3, "beta": 112.52}, "sites": [["Sr", "2a", 0, 0, 0], ["Sr", "4i", 0.1404, 0, 0.6144], ["Hg", "4i", 0.3395, 0, 0.0154], ["Sb", "4i", 0.2098, 0, 0.2219], ["Sb", "4i", 0.4898, 0, 0.6823]], "relaxed_in": "r²SCAN+rVV10", "starting_structure": "a calculated one from the Open Quantum Materials Database"}, "ground_state": {"method": "r²SCAN+rVV10", "program": "our DFT code", "energy_above_hull_meV_per_atom": 0, "magnetic_order": "none"}, "notes_on_the_results": {"notes": ["Within 1.5 eV of the Fermi level the density of states, per eV and atom and averaged over about 0.1 eV, is highest (0.78) at −1.05 eV. Within 1.5 eV of the Fermi level it is lowest (0.091) at +0.20 eV."]}, "run_times": {"this_property": ["Our DFT code, r²SCAN+rVV10 single point with density of states, 2 runs (9 atoms, 384 k-points, 1,960-point k-mesh for the density of states): 91 to 95 s each on 16 vCPUs (Intel Xeon).", "Of these, the runs added for the analysis of the shells (methods run: r²SCAN+rVV10) used 24 vCPU-minutes.", "Of these, the runs added for the analysis of the Fermi level (methods run: r²SCAN+rVV10) used 25 vCPU-minutes.", "A calculation may also rest on runs that weren't added for it."]}}